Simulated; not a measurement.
{"formula": "Y2MoRu5B2", "space_group": "P4/mbm", "property": "optical response and colour of a metal", "method": {"name": "r²SCAN", "program": "dft", "known_error": "In our tests on 21 metals, its reflectance near 633 nm missed the measured one by 4 percentage points in the median, but by 19 to 28 in copper, TiN and AuAl₂, and in an earlier test by 38 in VN."}, "notes": ["The spectrum is that of independent particles, without local fields or spin–orbit coupling. The free electrons' damping isn't calculated, but taken as 0.1 eV. The transitions between bands are smeared by 0.1 eV, and their lifetimes, which would smooth peaks and dips, are left out.", "A reflectance is a flat surface's at normal incidence, and the colour is that of its mirror reflection in daylight. They and ε are means over polarisations. The film is free-standing and has that mean ε, and the sunlight is AM1.5G. The sphere is far smaller than the wavelength, and a value for a range is a mean over photon energy.", "The lowest plasmon is taken as the first energy at which ε₁ rises through zero with an ε₂ under 2, or under 5 if that zero is sharp. The strongest peak of energy loss can lie far higher. Over 8 eV ε₁ often grazes zero, so the plasmon can be many eV wide, and another zero could have counted. Its energy hasn't been tested against measurement."], "structure": {"cell": {"a": 9.583, "c": 3.089}, "sites": [["Y", "4g", 0.1751, 0.6751, 0], ["Mo", "2a", 0, 0, 0], ["Ru", "2c", 0, 0.5, 0.5], ["Ru", "8j", 0.0697, 0.2154, 0.5], ["B", "4g", 0.3799, 0.8799, 0]], "relaxed_in": "r²SCAN", "starting_structure": "a calculated one from the Alexandria database"}, "values": {"unscreened_plasma_energy_of_free_electrons_eV": 3.56, "least_unscreened_plasma_energy_over_polarisations_eV": 2.83, "polarisation_of_plasmon_and_onset": "along c", "lowest_plasmon_eV": 13.43, "interband_onset_eV": null, "reflectance_percent": {"450 nm": 58, "550 nm": 58, "633 nm": 56, "650 nm": 55}, "permittivity_at_633_nm": {"ε1": 13, "ε2": 30}, "interband_ε2": {"0.5 eV": 46, "0.75 eV": 36, "1 eV": 28, "1.25 eV": 26, "1.5 eV": 28, "2 eV": 31, "3 eV": 23, "5 eV": 11}, "colour_CIELAB": {"L*": 80, "a*": -1, "b*": 0, "C*": 1}, "sunlight_absorbed_by_an_opaque_piece_percent": 43, "daylight_through_a_10_nm_film_percent": 13, "width_of_hyperbolic_range_eV": 0.0, "absorption_of_a_small_sphere_in_water_um2_per_um3": {"400 to 700 nm": 8.9, "700 to 1350 nm": 3.8}, "mean_interband_ε2_from_800_to_2500_nm": 31}, "ground_state": {"method": "r²SCAN", "program": "dft", "energy_above_hull_meV_per_atom": 0, "magnetic_order": "none"}, "notes_on_the_results": {"notes": ["The free electrons' plasma energy is 3.56 eV (2.8 across c and 4.7 along c). The plasmon is given for light polarised along c, where the crystal conducts best. That polarisation's ε₁ first rises through zero at 0.97 eV, but with an ε₂ of 22 that is too damped to count as a plasmon. The lowest zero that is sharp, or has little loss, is the plasmon at 13.43 eV.", "Up to 8 eV, the mean ε₂ of the transitions between bands has a local peak of 32 at 2.2 eV. For light polarised along c, the ε₂ of the transitions between bands is already over 1 at 0.3 eV, the lowest energy that is looked at, so no onset is given. A clear window, in which it stays under 1 just above the plasmon, is looked for only where the plasmon lies under 5 eV.", "The absorption of a small sphere of it in water has no strong, clear peak between 0.5 and 5 eV, but rises to 50 μm² per μm³ by 5 eV. The sphere's plasmon needs ε₁ near −3.5 and a small ε₂.", "From 0.44 eV to 0.97 eV, ε₁ is negative for one polarisation and positive for another, and that is the widest of several such stretches. But to count as hyperbolic it has to be larger in size than ε₂ in both, and no such range is 0.05 eV wide. Within that stretch it comes nearest at 0.90 eV, where ε is 9.8 + 38i across c and −6.2 + 23i along c."]}, "run_times": {"this_property": ["r²SCAN single point with independent-particle optics (20 atoms, 224 k-points, 112-point k-mesh for the optics, 292 bands, k·p interpolation between the k-points): 5.4 min on 4 vCPUs (Intel Xeon)."]}}